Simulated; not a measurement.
{"reaction": "PtI4 → PtI3 + I", "what": "Loss of I from platinum tetraiodide as a radical, in the gas", "about": "Each species is calculated as one uncharged molecule in vacuum, in its lowest form found, whatever its form in a real solid, liquid or vapour. Molecules are chosen to fill series, and some have never been made.", "series": ["Loss of I from MI4 as a radical, in the gas", "Loss of X from PtX4 as a radical, in the gas", "Loss of I from PtIₙ as a radical, in the gas"], "method": {"program": "The DFT code, in Gaussian basis sets, with all electrons and scalar relativity (X2C).", "structures": "Shapes, conformers and spins were searched with the learned potential OrbMol-v2. The lowest few of each spin were then relaxed in PBE0-D3(BJ), which also gave the harmonic vibrations. That used x2c-TZVPPall on C and H, and the energies' basis on other atoms.", "energies": "Single points on those structures, each with a search for lower electronic states, in x2c-TZVPPall (quadruple zeta from K on) with added diffuse functions, and with no counterpoise correction. Open shells are unrestricted, and so is a singlet where that lowers it. Each species has the spin that is lowest in ωB97M-V, which is the main method. ωB97M(2) is a double hybrid. Its second-order term can fail badly for a partly filled d shell, above all in the first row.", "thermal_terms": "An ideal gas at 1 bar, of rigid rotors with PBE0-D3(BJ)'s unscaled harmonic vibrations. The entropy of modes under about 100 cm⁻¹ is damped by Grimme's formula. Only one conformer counts, so entropies and free energies of floppy molecules are rough. All the methods share these terms, and the spin–orbit shift.", "charges_and_bond_orders": "Intrinsic charges and spin populations come from the DFT code's own form of intrinsic atomic orbitals, and bond orders are Wiberg–Mayer indices in similar orbitals.", "spin_orbit_coupling": "Its shift is that of self-consistent two-component PBE0, in a triple-zeta basis with spin–orbit core potentials on heavy atoms. A light degenerate radical has its first-order lowering instead, and a free F, Cl or Br atom has its hydride's shift plus that lowering (an atom's from the DFT code's built-in PBE atom)."}, "check_against_measurements": "This reaction counts as unchecked, as the check had too few cases like it. On 30 measured transition metals' bond enthalpies (nearly all to F, Cl or methyl, and none of them to Zr or Hf), ωB97M-V is off by a mean of 18 kJ/mol (4.8%), and passes the marks that were set beforehand.", "check_of_the_search": "Of 139 random reactions that were searched again, with 2.5 times the effort and other random starts, 0 of 263 species and 2 of 32 saddles came out over 4 kJ/mol lower. The largest fall in a barrier was 41 kJ/mol (13%). The reaction enthalpies moved by a mean of 0.1 kJ/mol (0.04%). That leaves out 1 whose repeat hadn't ended.", "doubts": ["Some of these results are doubtful; see the notes after them."], "products_less_reactants": {"enthalpy_at_298_K_kJ_per_mol": {"ωB97M-V": 123.8, "PBE0-D3(BJ)": 144.3, "r²SCAN-D4": 145.3, "ωB97M(2)": 124.8}, "agreement": "The 4 values agree on its sign. They span 21 kJ/mol, or 17% of ωB97M-V's.", "no_value": {"CCSD(T)": "A species has opposed spins, which this run wasn't set up to hold."}, "its_parts_kJ_per_mol": {"ωB97M-V electronic energy": 130.3, "spin–orbit shift": -5.2, "PBE0-D3(BJ) zero-point energy": -1.5, "heating to 298 K": 0.1}, "PBE0-D3(BJ)_entropy_at_298_K_J_per_mol_K": 136, "ωB97M-V_Gibbs_energy_at_1_bar_kJ_per_mol": {"298 K": 83, "500 K": 54, "700 K": 25}, "D3(BJ)_dispersion's_part_of_PBE0's_value_kJ_per_mol": 14.7}, "the_broken_bond_in_PBE0-D3(BJ)": {"ligand": "I", "distances_Å": {"Pt–I": 2.591}, "bond_order": 0.49, "relaxed_force_constant_N_per_m": 96, "ligand's_intrinsic_charge_e": -0.17, "ligand's_Bader_charge_e": -0.09, "electronic_energy_to_part_the_unrelaxed_fragments_kJ_per_mol": 170, "their_relaxation_afterwards_kJ_per_mol": {"the rest": -19, "the ligand": 0}}, "ceilings_on_the_rate": {"method": "A rough ceiling, as no path was searched: the equilibrium constant, times the rate at which the two products would rejoin if every collision of hard spheres 5 Å across did so, and at most kT/h. A barrier to rejoining, a change of spin or the need to line up makes the real rate lower, perhaps by powers of ten. It's the forward rate alone, in the high-pressure limit, so a small molecule at a reactor's pressure can be far slower, and a surface far faster. The rates aren't checked against measurements, and an error of 10 kJ/mol changes one 8-fold at 300 °C. The methods share their entropies, whose error can be tenfold too, and isn't in the spread.", "200 °C": {"log10_of_the_rate_per_s": {"ωB97M-V": 3.2, "PBE0-D3(BJ)": 0.9, "r²SCAN-D4": 0.8, "ωB97M(2)": 3.1}, "spread_across_methods_in_powers_of_ten": 2.4, "in_ωB97M-V": {"set_by": "the products' parting", "ΔH_kJ_per_mol": 123, "log10_of_the_prefactor_of_exp(−ΔH/RT)_per_s": 16.8}}, "300 °C": {"log10_of_the_rate_per_s": {"ωB97M-V": 5.6, "PBE0-D3(BJ)": 3.7, "r²SCAN-D4": 3.6, "ωB97M(2)": 5.5}, "spread_across_methods_in_powers_of_ten": 2.0, "in_ωB97M-V": {"set_by": "the products' parting", "ΔH_kJ_per_mol": 123, "log10_of_the_prefactor_of_exp(−ΔH/RT)_per_s": 16.8}}, "400 °C": {"log10_of_the_rate_per_s": {"ωB97M-V": 7.3, "PBE0-D3(BJ)": 5.7, "r²SCAN-D4": 5.6, "ωB97M(2)": 7.2}, "spread_across_methods_in_powers_of_ten": 1.7, "in_ωB97M-V": {"set_by": "the products' parting", "ΔH_kJ_per_mol": 122, "log10_of_the_prefactor_of_exp(−ΔH/RT)_per_s": 16.7}}}, "species": [{"species": "PtI4", "name": "platinum tetraiodide", "formula": "I4Pt", "spin": "singlet", "⟨S²⟩_in_ωB97M-V": 1.018, "spins_tried": ["singlet", "triplet", "quintet"], "electronic_energies_of_other_low_spins_over_this_one_kJ_per_mol": {"triplet": {"ωB97M-V": 22.1, "PBE0-D3(BJ)": 13.2, "r²SCAN-D4": 1.2, "ωB97M(2)": 3.9}}, "starts_relaxed": {"by the learned potential": 42, "by DFT, until clearly higher": 16}, "in_PBE0-D3(BJ)": {"bonds_to_the_centre": [{"ligand": "I", "count": 1, "distances_Å": {"Pt–I": 2.537}, "bond_order": 0.58, "relaxed_force_constant_N_per_m": 174, "ligand's_intrinsic_charge_e": 0.0}, {"ligand": "I", "count": 2, "distances_Å": {"Pt–I": 2.591}, "bond_order": 0.49, "relaxed_force_constant_N_per_m": 96, "ligand's_intrinsic_charge_e": -0.17}, {"ligand": "I", "count": 1, "distances_Å": {"Pt–I": 2.517}, "bond_order": 0.85, "relaxed_force_constant_N_per_m": 194, "ligand's_intrinsic_charge_e": -0.03}], "angles_degrees": {"I–Pt–I": [83, 97, 166, 180]}, "centre's_charge_e": {"intrinsic": 0.38, "Bader": 0.1}, "centre's_intrinsic_spin_population": 0.41, "dipole_moment_D": 0.07, "highest_filled_level_eV": -7.2, "orbital_gap_eV": 1.61, "zero_point_energy_kJ_per_mol": 5.9, "entropy_at_298_K_J_per_mol_K": 448, "strongest_harmonic_infrared_bands_[cm⁻¹,km/mol]": [[146, 2], [204, 2], [227, 10]], "atoms_Å": "Pt 0.000 0.000 0.000; I -0.461 -1.653 1.869; I -2.561 -0.174 -0.349; I 0.458 1.639 -1.855; I 2.444 -0.248 0.824"}}, {"species": "PtI3", "name": "platinum triiodide", "formula": "I3Pt", "spin": "doublet", "⟨S²⟩_in_ωB97M-V": 0.757, "spins_tried": ["doublet", "quartet"], "starts_relaxed": {"by the learned potential": 34, "by DFT, until clearly higher": 11}, "in_PBE0-D3(BJ)": {"bonds_to_the_centre": [{"ligand": "I", "count": 1, "distances_Å": {"Pt–I": 2.462}, "bond_order": 0.89, "relaxed_force_constant_N_per_m": 221, "ligand's_intrinsic_charge_e": -0.01}, {"ligand": "I", "count": 2, "distances_Å": {"Pt–I": 2.492}, "bond_order": 0.75, "relaxed_force_constant_N_per_m": 202, "ligand's_intrinsic_charge_e": -0.18}], "angles_degrees": {"I–Pt–I": [108, 144]}, "centre's_charge_e": {"intrinsic": 0.36, "Bader": 0.07}, "centre's_intrinsic_spin_population": 0.37, "dipole_moment_D": 0.51, "highest_filled_level_eV": -7.13, "orbital_gap_eV": 1.98, "zero_point_energy_kJ_per_mol": 4.4, "entropy_at_298_K_J_per_mol_K": 403, "strongest_harmonic_infrared_bands_[cm⁻¹,km/mol]": [[224, 7], [233, 19]], "atoms_Å": "Pt 0.000 0.000 0.000; I -0.592 1.191 -2.072; I -1.973 0.068 1.522; I 2.346 -0.813 -0.218"}}, {"species": "I", "name": "iodine atom", "formula": "I", "smiles": "[I]", "spin": "doublet", "⟨S²⟩_in_ωB97M-V": 0.753}], "notes_on_the_results": {"doubts": ["In ωB97M-V, PtI4 is a mixture of spins (⟨S²⟩ is 1.02, against 0.00 for a pure singlet), and its energy isn't corrected for that.", "The DFT code warned of PtI4 in ωB97M-V (changed spin), so that method's value is less sure.", "The DFT code warned of PtI4 in ωB97M(2) (changed spin), so that method's value is less sure.", "The DFT code warned of PtI4 in r²SCAN-D4 (changed spin), so that method's value is less sure.", "In PBE0-D3(BJ), PtI4 has a rearranged form, with 1 I–I bond formed, that is about 8 kJ/mol lower. The values are for the intact form."]}, "run_times": ["search over shapes, conformers and spins, with the learned potential OrbMol-v2, 2 runs (4 to 5 atoms): 15 to 37 s each on 4 vCPUs (AMD EPYC, Intel Xeon).", "PBE0-D3(BJ) relaxations and vibrations, in the DFT code, 2 runs (4 to 5 atoms): 5,826 to 12,432 s each on 8 vCPUs (AMD EPYC).", "single points in four functionals, with PBE0's charges and bond orders, in the DFT code, 3 runs (4 to 5 atoms): 344 to 840 s each on 8 vCPUs (AMD EPYC).", "PBE0-D3(BJ) relaxations and vibrations, in the DFT code (1 atoms): 6 s on 4 vCPUs (AMD EPYC).", "single points in four functionals, with PBE0's charges and bond orders, in the DFT code (1 atoms): 7 s on 4 vCPUs (AMD EPYC).", "PBE0 single points without and with spin–orbit coupling, in the DFT code (5 atoms): 307 s on 8 vCPUs (AMD EPYC).", "CCSD(T) in a triple-zeta basis, and MP2 in a quadruple-zeta one, in the DFT code, 2 runs (4 to 5 atoms): 675 to 1,607 s each on 16 vCPUs (AMD EPYC).", "PBE0 single points without and with spin–orbit coupling, in the DFT code, 2 runs (1 to 4 atoms): 4 to 164 s each on 4 vCPUs (AMD EPYC).", "CCSD(T) in a triple-zeta basis, and MP2 in a quadruple-zeta one, in the DFT code (1 atoms): 5 s on 4 vCPUs (AMD EPYC).", "PBE0-D3(BJ) single points of the two unrelaxed fragments, in the DFT code (4 atoms): 84 s on 4 vCPUs (AMD EPYC)."]}